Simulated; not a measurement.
{"layers_of": "SiH3", "formula": "SiH3", "series": "Only the coverage changes.", "face": "Rh(211)", "about": "Part of a network of reactions for the thermal atomic layer deposition of Rh on itself. The slab was cut from the crystal at rev-vdW-DF2's lattice (a = 3.811 Å), and is 8.4 Å thick, with its lowest 50% of atoms held. It has (111) terraces three atoms wide, between (100) steps. In rev-vdW-DF2's tests of this slab with Cl, CO and an adatom, a finer k-mesh than the energies' moved an energy of adsorption by up to 0.02 eV (1.3%), a wider cell (where the site was the same) by 0.006 eV (0.4%), and more held layers by 0.03 eV (1.7%), where the percentages are of those energies' mean size. The clean slab has no moment in rev-vdW-DF2, but r²SCAN+rVV10 has a magnetic state that is 2 meV an atom lower, which isn't used.", "method": "Plane-wave PAW DFT in our DFT code. rev-vdW-DF2 made the structures and vibrations, from starts that learned potentials proposed, and r²SCAN+rVV10, optB88-vdW and RPBE are single points on those structures. optB88-vdW is close kin to rev-vdW-DF2, so their agreement shows little. RPBE has no dispersion, so it binds large fragments too weakly, to the slab and to each other. A star marks what is adsorbed. Energies are electronic, with no zero-point energy unless they say so. PET-MAD ran with D3 dispersion. The slab is Rh72, with its lowest 36 atoms held, in a cell of 1.07 nm² by 25 Å, with a dipole correction. Its k-mesh is 2×2 shifted for structures and 3×3 for energies, which are extrapolated from a Gaussian smearing of 0.2 eV. Each energy had a search for lower electronic states. rev-vdW-DF2's also tested for a magnet, and the other methods have spin only where it found one. Each layer is the lowest that was found with every copy whole and touching the slab, and with no atom of the slab over about 1.8 Å from its site. It has to repeat with the cell, so an order that doesn't fit is missed. Copies may not come within bonding distance, of about 1.25 single bonds, except by metal, Si or B atoms, or as bare P. Nothing here tests a layer against breaking up, or against a compound of the film.", "known_errors": ["Against 9 binding energies of H, O and small molecules on Ru, Rh and Ir, derived from measurements, the mean absolute error was 0.33 eV (29% of the mean size) in rev-vdW-DF2, 0.49 (43%) in r²SCAN+rVV10, 0.33 (29%) in optB88-vdW and 0.29 (25%) in RPBE. In rev-vdW-DF2, all of them were too strong. RPBE's error is mostly that of NH₃ and two alkanes, which it binds too weakly or not at all. In rev-vdW-DF2, 7 differences between them of over 0.2 eV (0.61 on average) were 25% off, and 100% had the right sign. So rev-vdW-DF2 missed our pass mark (0.2 eV and 25%, with differences under 50% off and 85% right in sign). Trends between faces are barely tested. No measured case had a halogen, a precursor or a large ligand, or was on Mo or a compound.", "Against the 7 densest layers seen in vacuum on Ru and Rh, the mean absolute error was 0.10 of a layer (17% of the mean size) in rev-vdW-DF2, 0.14 (23%) in r²SCAN+rVV10, 0.10 (17%) in optB88-vdW and 0.08 (14%) in RPBE. Ours end where one more molecule binds by under 30 kT, partly at assumed temperatures, and Cl's and Br's were 56% and 31% too dense in rev-vdW-DF2, though slow sticking may limit the measured ones. Against 2 measured falls of binding with coverage on Ru, the mean absolute error was 0.18 eV (41% of the mean size) in rev-vdW-DF2, 0.15 (34%) in r²SCAN+rVV10, 0.18 (40%) in optB88-vdW and 0.07 (16%) in RPBE. So rev-vdW-DF2 met our pass mark (20% in the layers, and 0.2 eV and 50% in the falls). No measured case was of a large ligand, or on Mo or a compound.", "For 42 random fragments and faces, a search twice as long from another seed differed by 0.010 eV a copy on average over 216 counts (4% of their mean change with coverage), and 0.24 at worst, where no atom of the slab had moved by over 0.8 Å. Where one had, it was 0.037 eV a copy on average over 69 counts (11% of their mean change with coverage), and 0.23 at worst.", "In 54 random cases with no spin in the narrower cells, VASP's r²SCAN+rVV10 gave the changes in a copy's mean energy with coverage within 0.011 eV of this program's on average (2.4% of their mean size), and 0.05 eV at worst."], "search": "At each count the learned potential PET-MAD began 80 to 96 relaxations, of ordered and random arrangements and of changes to the lowest. Another learned potential also ranked the lowest, with short anneals. DFT relaxed up to 2 of each count, and a lower one may exist.", "reaction": "SiH4(g) → SiH3* + 0.5 H2(g)", "how_to_read": "A further copy's energy is the mean for those added since the row before. Structures have z from the clean slab's highest atom, and leave out H. Distances between copies leave out H. Only the last listed copy vibrates, with everything else still, and it needn't be a typical one.", "clean_face_in_rev-vdW-DF2": {"sides_Å": [[10.44, 0.0], [-2.09, 10.23]], "repeats_of_its_smallest_cell": 6, "work_function_eV": 5.15, "highest_atoms_Å": "Rh 5.91 0.85 -2.24; Rh 5.91 9.37 -2.24; Rh 3.82 2.55 -2.24; Rh 8.00 7.67 -2.24; Rh -0.35 5.96 -2.24; Rh 1.74 4.26 -2.24; Rh 0.00 8.52 -1.37; Rh 2.08 6.82 -1.37; Rh 0.00 0.00 -1.37; Rh 4.17 5.11 -1.37; Rh 6.26 3.41 -1.37; Rh 8.35 1.70 -1.37; Rh 2.43 9.36 -0.72; Rh 4.51 7.66 -0.72; Rh 2.43 0.84 -0.72; Rh 6.60 5.95 -0.72; Rh 8.69 4.25 -0.72; Rh 0.34 2.55 -0.72; Rh 4.83 1.66 0.00; Rh 6.92 -0.05 0.00; Rh 2.75 3.36 0.00; Rh 6.92 8.48 0.00; Rh -1.43 6.77 0.00; Rh 0.66 5.07 0.00"}, "layers": [{"copies": 1, "per_nm²": 0.9, "each_further_copy_eV": {"rev-vdW-DF2": -2.49, "r²SCAN+rVV10": -2.86, "optB88-vdW": -2.31, "RPBE": -1.9, "range": "0.96 eV, 40% of their mean size (0.55 eV without RPBE)", "signs": "agree"}, "in_rev-vdW-DF2": {"copies_by_their_bonds": {"H to 1 Rh (×2); Si to 3 Rh": 1}, "bonds_to_the_slab_Å": {"H–Rh": "1.65", "Si–Rh": "2.30 to 2.33"}, "mean_bader_charge_e": 0.66, "work_function_eV": 5.06, "largest_move_of_a_slab_atom_Å": 0.15, "the_last_copy's_wavenumbers_cm-1": "201 214 298 300 350 420 430 635 667 1751 1759 2147", "structure_Å": "Si 3.07 1.63 1.41"}}, {"copies": 3, "per_nm²": 2.8, "each_further_copy_eV": {"rev-vdW-DF2": -3.01, "r²SCAN+rVV10": -3.49, "optB88-vdW": -2.65, "RPBE": -2.21, "range": "1.28 eV, 45% of their mean size (0.84 eV without RPBE)", "signs": "agree"}, "mean_of_all_copies_eV": {"rev-vdW-DF2": -2.84, "r²SCAN+rVV10": -3.28, "optB88-vdW": -2.54, "RPBE": -2.11}, "in_rev-vdW-DF2": {"copies_by_their_bonds": {"H to 1 Rh (×3); Si to 5 Rh": 3}, "bonds_to_the_slab_Å": {"H–Rh": "1.67 to 1.79", "Si–Rh": "2.37 to 2.52"}, "to_the_nearest_other_copy_Å": "5.39", "mean_bader_charge_e": 0.56, "work_function_eV": 5.0, "largest_move_of_a_slab_atom_Å": 0.22, "the_last_copy's_wavenumbers_cm-1": "234 250 296 367 471 474 499 529 724 1381 1565 1577", "structure_Å": "Si 7.19 2.41 0.44; Si 3.01 5.82 0.44; Si -1.16 9.23 0.44"}}], "denser_layers": "With 4 copies DFT's relaxations left no such layer: a copy broke up (2 starts). So the last row is where the search ended, and a real layer may saturate before or after it.", "lower_structures": ["In rev-vdW-DF2, with 1 in the cell, a start in which a copy broke up ended 1.26 eV a cell lower, so that layer is at best metastable."], "whether_the_methods_agree_on_further_copies": {"margin_eV": 0.05, "on_each_member's_sign": {"agree": 2, "disagree": 0}, "on_each_pair's_order": {"agree": 1, "disagree": 0}}, "notes_on_the_results": {"doubts": ["The layer of 2 has no energy. In DFT a copy broke up."]}, "run_times": ["a search for a fragment's layers with the learned potential PET-MAD (100 atoms): 2,464 s on 16 vCPUs (AMD EPYC).", "anneals by molecular dynamics, and relaxations with a learned potential, and not DFT, 5 runs (76 to 96 atoms): 45 to 95 s each on one shared H100.", "relaxations with a learned potential, and not DFT, 5 runs (76 to 96 atoms): 1 to 3 s each on one shared H100.", "rev-vdW-DF2 relaxation of a slab in our DFT code, 13 runs (72 to 96 atoms): 34 to 334 s each on 16 vCPUs (AMD EPYC, Intel Xeon).", "rev-vdW-DF2 single point on a slab in our DFT code, with a search for lower electronic states, 4 runs (72 to 84 atoms): 25 to 566 s each on 16 vCPUs (AMD EPYC, Intel Xeon).", "r²SCAN+rVV10 single point on a slab in our DFT code, with a search for lower electronic states, 3 runs (72 to 84 atoms): 122 to 268 s each on 16 vCPUs (AMD EPYC).", "optB88-vdW single point on a slab in our DFT code, with a search for lower electronic states, 3 runs (72 to 84 atoms): 38 to 88 s each on 16 vCPUs (AMD EPYC).", "RPBE single point on a slab in our DFT code, with a search for lower electronic states, 3 runs (72 to 84 atoms): 29 to 64 s each on 16 vCPUs (AMD EPYC).", "rev-vdW-DF2 force constants of an adsorbate by finite differences in our DFT code, 2 runs (76 to 84 atoms): 479 to 550 s each on 16 vCPUs (AMD EPYC)."]}